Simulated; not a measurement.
{"formula": "K3ZnIn3Br8", "space_group": "R-3m", "property": "relaxed structure and formation energy", "method": {"name": "r²SCAN+rVV10", "program": "dft"}, "notes": ["A learned potential took the relaxation's first steps, and DFT finished it. No distortion of lower symmetry was looked for, except any that an order of spins or orbitals brings, so the crystal may be unstable against one.", "The hull is built from a list of measured and predicted phases of these elements, in the same method. Most of those were relaxed by a learned potential and then loosely by DFT, which in a few left the potential's cell as it was.", "A label such as Br1 counts that element's sites, in the structure's order.", "The formation energy is relative to bcc K, hcp Zn, fcc In and solid Br₂.", "Our list of phases has no other structure of this formula, so none was compared.", "The gap of a halide in r²SCAN+rVV10 is typically 25 to 35% too narrow, by our tests."], "values": {"formation_energy_eV_per_atom": -1.217, "energy_above_hull_meV_per_atom": 90, "cohesive_energy_eV_per_atom": 2.83, "band_gap_eV": 2.86, "gap_is_direct": false, "least_direct_gap_eV": 3.06, "density_g_per_cm3": 3.58, "volume_Å3_per_atom": 36.09, "magnetic_order": "none", "dimensions_of_bonding": 3, "is_polar": false, "nearest_neighbours_Å": {"Zn–Br": 2.66, "K–Br": 3.2, "In–Br": 3.26}, "neighbours": {"K": "6 Br (2 at 3.20 and 4 at 3.27 Å) [KBr₆ octahedron, angles 71 to 109°]", "Zn": "6 Br at 2.66 Å [ZnBr₆ octahedron]", "In": "6 Br (2 at 3.26 and 4 at 3.30 Å) [InBr₆ octahedron, angles 69 to 111°]", "Br1": "3 K at 3.20 Å and 3 In at 3.26 Å", "Br2": "1 Zn at 2.66 Å, 2 K at 3.27 Å and 2 In at 3.30 Å"}, "lowest_mixture_of_other_formulas": [{"formula": "K2ZnBr4", "space_group": "P2_1", "share_of_atoms": 0.467, "formation_energy_eV_per_atom": -1.598, "structure_is_from": "the Materials Project"}, {"formula": "InBr", "space_group": "Cmcm", "share_of_atoms": 0.4, "formation_energy_eV_per_atom": -0.741, "structure_is_from": "the Materials Project"}, {"formula": "KBr", "space_group": "Fm-3m", "share_of_atoms": 0.133, "formation_energy_eV_per_atom": -1.979, "structure_is_from": "the Materials Project"}], "energy_above_that_mixture_meV_per_atom": 90}, "structure": {"cell": {"a": 9.089, "c": 22.7}, "sites": [["K", "9d", 0.5, 0, 0.5], ["Zn", "3b", 0, 0, 0.5], ["In", "9e", 0.5, 0, 0], ["Br", "6c", 0, 0, 0.2477], ["Br", "18h", 0.1378, 0.8622, 0.568]], "relaxed_in": "r²SCAN+rVV10", "before_relaxation": {"source": "a calculated one from the Alexandria database", "space_group": "R-3m", "cell": {"a": 9.315, "c": 22.941}, "sites": [["K", "9d", 0.5, 0, 0.5], ["Zn", "3b", 0, 0, 0.5], ["In", "9e", 0.5, 0, 0], ["Br", "6c", 0, 0, 0.2482], ["Br", "18h", 0.1367, 0.8633, 0.5682]]}}, "notes_on_the_results": {"notes": ["Through its 6 Br, Zn shares edges with 6 In. Through its 6 Br, In shares edges with 2 Zn and 4 In. That count leaves out K.", "No moments survive from a start with parallel spins.", "The band gap is indirect, from the zone-boundary point k = (0, 0, 1.5) to Γ. The least direct gap lies at the zone-boundary point k = (0, 0, 1.5). Here k is in the reciprocal axes of the conventional cell."], "on_the_method": {"known_error": "On compounds with a large volume per atom in our tests, it missed measured formation enthalpies by 0.06 eV per atom and volumes by 1.7% on average. Its competing phases and elements may have used any of our builds. Put on one zero, their energies agreed within 0.13 meV per atom in nine of ten, but about one magnetic run in fifty ended in another state."}}, "run_times": {"relaxation_and_ground_state": ["The learned potential PET-MAD, first guess at the structure, which DFT may not use (15 atoms): 12 s on 4 vCPUs (Intel Xeon).", "r²SCAN+rVV10 single point (15 atoms, 16 k-points, spin-polarised): 25 s on 4 vCPUs (Intel Xeon).", "r²SCAN+rVV10 relaxation (15 atoms, 16 k-points, 6 steps): 36 s on 4 vCPUs (Intel Xeon).", "r²SCAN+rVV10 relaxation (15 atoms, 4×4×4 k-mesh, 2 steps): 8 s on 16 vCPUs (Intel Xeon).", "r²SCAN+rVV10 single point with band energies (15 atoms, 16 k-points, bands at 28 k-points): 12 s on 16 vCPUs (Intel Xeon).", "r²SCAN+rVV10 single point with band energies (15 atoms, 16 k-points, bands at 6 k-points): 16 s on 4 vCPUs (Intel Xeon).", "Together these used 11 vCPU-minutes."]}}